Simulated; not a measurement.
{"formula": "BaSr12Ca3", "space_group": "P4/mmm", "property": "Bader charges", "method": {"name": "r²SCAN, with Bader's analysis of the density", "program": "our DFT code", "known_error": "In our tests on over 100 crystals, our DFT code's and VASP's mean charges of an element differed by 0.01 e in the median, and by about 0.3 e at most, in perchlorates, where our DFT code's match a calculation with all the electrons."}, "notes": ["Sites are numbered by element in the order of the structure's list, and are given only where an element's atoms differ by 0.05 e or more.", "A Bader charge is not an oxidation state: in a salt it's usually smaller, and in an alloy it also counts how the atoms share the space.", "Our own script averages the atoms' charges, and gives any maximum of the density on a bond between two like atoms of a non-metal or metalloid to those atoms.", "Electrons between the atoms, as in an electride, count as an atom's unless the density has a maximum there."], "caution": "The crystal's structure or ground state is in some doubt; see the notes after the results.", "structure": {"cell": {"a": 6.016, "c": 24.264}, "sites": [["Ba", "1a", 0, 0, 0], ["Sr", "1c", 0.5, 0.5, 0], ["Sr", "1d", 0.5, 0.5, 0.5], ["Sr", "2h", 0.5, 0.5, 0.2574], ["Sr", "4i", 0, 0.5, 0.1339], ["Sr", "4i", 0, 0.5, 0.3787], ["Ca", "1b", 0, 0, 0.5], ["Ca", "2g", 0, 0, 0.2563]], "relaxed_in": "r²SCAN", "starting_structure": "a calculated one from the Alexandria database"}, "values": {"mean_charges_e": {"Ba": 0.43, "Sr": 0.29, "Ca": -1.31}, "charges_of_unlike_sites_e": {"Sr1": -0.07, "Sr2": 0.5, "Sr3": 0.29, "Sr4": 0.18, "Sr5": 0.45}, "mean_basin_volumes_Å3": {"Ba": 52.1, "Sr": 49.0, "Ca": 79.5}}, "ground_state": {"method": "r²SCAN", "program": "our DFT code", "energy_above_hull_meV_per_atom": 24, "magnetic_order": "ferromagnetic", "kind_of_order_is_decided_in_this_method": false}, "notes_on_the_results": {"notes": ["The remaining notes are on the crystal's structure and ground state.", "The magnetic order is undecided, since a rougher run with opposed spins, which are slight within the atomic spheres, ended near or below parallel spins and wasn't followed up. DFT often gives a metal weak moments that the real one lacks, so this one's may not be real."]}, "run_times": {"this_property": ["Our DFT code, r²SCAN single point with Bader charges (16 atoms, 256 k-points, spin-polarised): 17 min on 16 vCPUs (AMD EPYC)."]}}